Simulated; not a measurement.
{"formula": "CsMnP", "space_group": "P4/nmm", "property": "orbital make-up of the electronic states", "method": {"name": "r²SCAN+rVV10, with Löwdin's projections of the states", "program": "our DFT code", "known_error": "In our tests on 61 crystals, our DFT code and VASP agreed within 0.05 eV on a centre and 1 point on a share nine times in ten, but another choice of orbitals often changes a share by 10 to 60% of itself, and typically moves a centre by 0.1 eV, or by 0.3 for an early metal's d and 0.7 for a metal's p."}, "notes": ["Our DFT code projects the states on free atoms' orbitals, made orthogonal by Löwdin's method, and our own script averages over energy, so counts and shares are approximate.", "A shell's centre is the mean energy of the middle 80% of its filled states, over all its element's atoms, and its marks are the means around their 10% and 90% points. Its count includes its share of the bonds, so a formally empty shell has one too.", "Energies are from the valence-band top, and states are counted down to −12 eV, or −17 for Cs 5p and P 3p. A shell may have gaps between its marks, so its centre is a mean and needn't be a level. Weight in a distant band can pull a mark far out, and the centre too.", "The shares of the highest filled and the lowest empty state are means over any states that are degenerate with them. Those within 0.3 eV can differ, since a flatter band nearby can outweigh that state.", "The empty d shell of Cs isn't projected on, so the other atoms' shares take in part of that weight.", "These states are calculated without spin–orbit coupling, which would split Cs 5p.", "The remaining notes are on the crystal's structure and ground state.", "Without a U, the gap in r²SCAN+rVV10 of a compound with moments on an open d shell can be several times too narrow.", "r²SCAN+rVV10 can choose the wrong magnetic order, or give one to a crystal that really has none."], "caution": "Some of these results are doubtful; see the notes after them.", "values": {"filled_shells": {"Cs 5p": {"electrons_per_atom": 5.9, "centre_eV": -10.13, "lower_mark_eV": -11.0, "upper_mark_eV": -9.4}, "Mn 3d": {"electrons_per_atom": 5.5, "centre_eV": -2.84, "lower_mark_eV": -4.0, "upper_mark_eV": -0.9}, "P 3p": {"electrons_per_atom": 4.6, "centre_eV": -2.45, "lower_mark_eV": -4.3, "upper_mark_eV": -0.6}}, "shares_within_0.3_eV_of_the_valence_band_top_percent": {"P 3p": 52, "Mn 3d": 38, "the rest": 10}, "shares_within_0.3_eV_of_the_conduction_band_bottom_percent": {"Mn 3d": 46, "P 3p": 2, "the rest": 52}, "shares_of_the_highest_filled_state_percent": {"P 3p": 51, "Mn 3d": 45, "the rest": 5}, "shares_of_the_lowest_empty_state_percent": {"Mn 3d": 22, "P 3p": 1, "the rest": 77}}, "structure": {"origin_choice": 2, "cell": {"a": 4.222, "c": 8.854}, "sites": [["Cs", "2c", 0.25, 0.25, 0.3483], ["Mn", "2a", 0.75, 0.25, 0], ["P", "2c", 0.25, 0.25, 0.8519]], "relaxed_in": "r²SCAN+rVV10", "starting_structure": "a measured one from the Crystallography Open Database"}, "ground_state": {"method": "r²SCAN+rVV10", "program": "our DFT code", "energy_above_hull_meV_per_atom": 0, "magnetic_order": "antiferromagnetic"}, "notes_on_the_results": {"notes": ["The highest energy at which Cs 5p holds most of the states is −9.08 eV, and the next band begins 4.25 eV above that.", "The rest of the states lies in shells that aren't named, such as most elements' outer s, or in no orbital, as between the atoms. At the conduction-band bottom it is so large that the named shells are a poor description. Most metals' empty p shells aren't projected on, so their neighbours' counts and shares take in part of that weight."]}, "run_times": {"this_property": ["Our DFT code, r²SCAN+rVV10 single point with density of states (24 atoms, 147 k-points, 507-point k-mesh for the density of states, spin-polarised): 59 s on 16 vCPUs (AMD EPYC)."]}}